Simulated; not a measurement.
{"formula": "EuTe", "space_group": "Fm-3m", "property": "the elastic constants, and the bulk, shear and Young's moduli", "method": {"name": "small strains, starting from the crystal as relaxed in PBEsol", "program": "our DFT code", "run_in": "PBEsol", "as_run": ["Our DFT code strained the relaxed crystal, in PBEsol."], "in_general": "The cell is strained slightly along each independent direction, its atoms are relaxed, and the elastic constants are read from the stresses, in the ground state's own method and magnetic order. The moduli are Hill's means for a dense polycrystal at 0 K. They say how a perfect crystal gives at first, and nothing of when it yields or breaks. Our DFT code, VASP or ABINIT gives the forces and stresses, and our own scripts fit the constants to them. Outside our DFT code they also relax the atoms, and they correct VASP's stress for its cutoff.", "caveats": ["The ground state's runs didn't search the filling of the open d or f shell, so a state of lower energy, perhaps with a gap, may have been missed."]}, "notes": ["Our DFT code strained the relaxed crystal, in PBEsol."], "caution": "Some of these results are doubtful; see the notes after them.", "values": {"bulk_modulus_in_GPa": 39, "shear_modulus_in_GPa": 26, "Young's_modulus_in_GPa": 65}, "structure": {"cell": {"a": 6.389}, "sites": [["Eu", "4a", 0, 0, 0], ["Te", "4b", 0.5, 0.5, 0.5]], "relaxed_in": "PBEsol", "starting_structure": "a measured one from the Crystallography Open Database"}, "notes_on_the_results": {"notes": ["Elastic constants in GPa (atoms relaxed under strains of about 2%): C₁₁ = 109, C₁₂ = 3.8, C₄₄ = 15.9.", "A polycrystal, by Hill's mean: bulk modulus 38.9 GPa, shear modulus 26.4 GPa, Young's modulus 64.6 GPa, Poisson's ratio 0.22. The crystal is so anisotropic that the mean is only a rough guide, since Reuss's and Voigt's bounds put the shear modulus between 22.1 and 30.7 GPa."]}, "run_times": {"this_calculation": ["Our DFT code, PBEsol relaxation in a fixed cell for the elastic constants, 2 runs (2 atoms, 18×18×18 k-mesh, spin-polarised, 1 step): 22 to 50 s each on 16 vCPUs (Intel Xeon).", "Our DFT code, PBEsol relaxation in a fixed cell for the elastic constants (2 atoms, 18×18×18 k-mesh, spin-polarised, 1 step): 10 s on 4 vCPUs (AMD EPYC).", "Together these used 20 vCPU-minutes."]}}